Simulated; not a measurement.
{"formula": "CaI2", "space_group": "P-3m1", "property": "relaxed structure and ground state", "method": {"name": "PBE", "program": "dft", "in_general": "The crystal is relaxed with density functional theory in a plane-wave PAW code, using PBE, a GGA functional, with spin. DFT starts from a learned potential's guess (PET-MAD or PET-OMat) where that lies near the starting structure, and from the starting structure too where the guess goes far. A few collinear magnetic orders are tried wherever a moment survives, and the relaxation keeps the starting symmetry unless such an order lowers it. All this is at 0 K, for perfectly ordered crystals, without zero-point energy, spin–orbit coupling, a Hubbard U or long-range dispersion forces.", "caveats": ["Spin–orbit coupling, which is left out, may narrow this gap. In our tests on 207 iodides, pooled over methods from PBE and r²SCAN to hybrids and G₀W₀, it took 0.2 eV off the gap in the median, and up to 0.5."]}, "structure": {"cell": {"a": 4.544, "c": 7.864}, "sites": [["Ca", "1a", 0, 0, 0], ["I", "2d", "1/3", "2/3", 0.2242]], "relaxed_in": "PBE", "starting_structure": "a calculated one from the Materials Project", "before_relaxation": {"space_group": "P-3m1", "cell": {"a": 4.529, "c": 7.21}, "sites": [["Ca", "1a", 0, 0, 0], ["I", "2d", "1/3", "2/3", 0.2443]]}}, "values": {"volume_Å3_per_atom": 46.88, "density_g_per_cm3": 3.47, "formation_energy_eV_per_atom": -1.65, "band_gap_eV": 3.9, "least_direct_gap_eV": 4.34, "magnetic_order": "none"}, "measured": ["Measured at an unlisted temperature: a = 4.480 Å and c = 6.960 Å (Wyckoff, Crystal Structures, volume 1, 1963; COD 9009097). The relaxed volume is 16.2% larger. Only the cell is compared, since that entry's coordinates are uncertain."], "notes_on_the_results": {"notes": ["Relaxed CaI₂: space group P-3m1, 3 atoms in the primitive cell, 46.88 Å³ per atom, 3.47 g/cm³", "Neighbours: Ca has 6 I at 3.16 Å [CaI₆ octahedron]. I has 3 Ca at 3.16 Å.", "The strongest bonds, judged by their lengths, form layers, and the shortest contact between those is I–I at 5.07 Å.", "Formation energy: −1.650 eV per atom, from fcc Ca (space group Fm-3m) and solid I₂ (space group Cmce).", "Magnetism: no moments survive from a start with parallel spins.", "Band gap (PBE): 3.90 eV, indirect, from Γ to M. The least direct gap is 4.34 eV, at a point near k = (0, 0.31, 0.12). Spin–orbit coupling, which is left out, may narrow this gap. In our tests on 207 iodides, pooled over methods from PBE and r²SCAN to hybrids and G₀W₀, it took 0.2 eV off the gap in the median, and up to 0.5. Here k is in the reciprocal axes of the conventional cell."]}, "run_times": {"this_calculation": ["PBE single point (3 atoms, 100 k-points, spin-polarised): 3 s on 4 vCPUs (Intel Xeon).", "PBE relaxation, 3 runs (3 atoms): from 2 s (75 k-points, 2 steps) to 11 s (100 k-points, 13 steps) on 4 vCPUs (AMD EPYC), summing to 19 s.", "PBE single point with band energies, 3 runs (3 atoms, 75 k-points): from 1 s (bands at 12 k-points) to 4 s (bands at 68 k-points) on 4 vCPUs, summing to 7 s.", "Together these used 1.9 vCPU-minutes."]}}